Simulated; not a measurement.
{"formula": "Ag2ScF6", "space_group": "Pnnm", "property": "magnetic ground state among collinear orders", "method": {"name": "r²SCAN", "program": "dft", "known_error": "On oxides and halides that come out as metals without a U in our tests, it told rightly whether a magnet has a net moment or is an antiferromagnet in 25 of 44, and gave moments to 32 of 38 that have no magnetic order. Its competing phases and elements may have used any of our builds. Put on one zero, their energies agreed within 0.13 meV per atom in nine of ten, but about one magnetic run in fifty ended in another state."}, "notes": ["The moments are spins alone, and a site's is that within a sphere whose radius is about 0.4 of its atom's shortest bond.", "A label such as F1 counts that element's sites, in the structure's order.", "Without a U, r²SCAN can turn an insulating oxide or halide with moments into a metal.", "r²SCAN can give a metal moments that are too large, or that the real one lacks, and can choose the wrong order."], "caution": "Some of these results are doubtful; see the notes after them.", "values": {"magnetic_order": "ferromagnetic", "kind_of_order_is_decided_in_this_method": false, "net_moment_μB_per_formula_unit": 1.0, "magnetisation_T": 0.08, "site_moments_μB": {"Ag": 0.33, "F1": 0.08, "F2": 0.04}, "spin_polarisation_at_fermi_level_percent": -100, "whole_band_gap_of_the_insulating_spin_eV": 3.91, "list_of_orders": [{"order": "parallel spins", "energy_meV_per_magnetic_atom": 0}, {"order": "spins opposed in none of the Ag–Ag pairs at 3.63 Å, half at 4.09 Å and all at 5.15 Å", "energy_meV_per_magnetic_atom": 0.7}, {"order": "spins opposed in none of the Ag–Ag pairs at 3.63 Å, half at 4.09 Å and none at 5.15 Å", "energy_meV_per_magnetic_atom": 0.9}, {"order": "spins opposed in none of the Ag–Ag pairs at 3.63 Å, all at 4.09 Å and none at 5.15 Å", "energy_meV_per_magnetic_atom": 1.7}, {"order": "spins opposed in all of the Ag–Ag pairs at 3.63 Å, half at 4.09 Å and none at 5.15 Å", "energy_meV_per_magnetic_atom": 53}]}, "structure": {"cell": {"a": 5.149, "b": 5.91, "c": 9.569}, "sites": [["Ag", "4e", 0, 0, 0.1896], ["Sc", "2c", 0, 0.5, 0], ["F", "4g", 0.1676, 0.1843, 0], ["F", "8h", 0.2309, 0.6268, 0.1505]], "relaxed_in": "r²SCAN", "starting_structure": "a calculated one from the Alexandria database"}, "ground_state": {"method": "r²SCAN", "program": "dft", "energy_above_hull_meV_per_atom": 69}, "notes_on_the_results": {"notes": ["By their coarse meshes of k-points, the list's energies can be several meV off.", "The polarisation is averaged over about 0.1 eV, and is negative since it favours the minority spin.", "The magnetic order is undecided, since the lowest states are too close to rank with confidence. One of them has opposed spins and no net moment, and the values are for another.", "This is the lowest state found from 17 collinear starts. The list's distances and energies, per Ag, are from rougher runs with fewer k-points, on the structure relaxed from parallel spins. With the full k-points, and relaxed only where that promised a gain, the best other state lies 0.7 meV per Ag higher. The list leaves out further states, from +31 up.", "It is a half-metal, with its gap in the majority spin."]}}